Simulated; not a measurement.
{"material": "amorphous Ta₅₇Hf₄₃ oxide", "family": "optical oxide films and glasses", "design": {"base": "Hf", "second": "Ta", "second_percent": 57, "third": null, "third_percent": 0, "fourth": null, "fourth_percent": 0}, "nominal_atomic_percent": {"Hf": 13.09, "O": 69.56, "Ta": 17.35}, "method": "One cell of this glass, which learned potentials quenched from the melt and DFT then relaxed. One cell's values scatter about the glass's. Springs kept the hot anions from pairing. So fast a quench leaves more disorder than a real glass has, and the composition may really crystallise or unmix. VASP then calculated the cells in r²SCAN+rVV10 at one k-point, without spin. A cell counts as relaxed if no force is over 0.15 eV/Å. A learned potential proposes how the ions follow a strain or a field, and directions in which it slides are pinned. That can leave one cell's modulus a fifth too high. The moduli are Voigt's averages, an upper bound. Neighbours are counted within 1.32 times the cation's usual distance to its three nearest anions, and their means are over the cations. The mean bond length averages each kind of bond's median. The formation energy is from the elements' crystals and molecules, whose runs had their own cutoff and k-meshes, with no correction. The electrons' responses are plain r²SCAN's. The spectrum is of independent electrons on a finer mesh, with the empty bands raised by HSE06's shift. Tauc's line is fitted where α is 30,000 to 200,000 per cm, and no gap is given where it ends well below the cells' lowest transitions. The index is at 633 nm, from ε∞ in a finite field, with that spectrum's dispersion.", "check_against_measurements": {"summary": "Against measurements on dense films and bulk glasses of oxides and oxynitrides, this method's mean error, and its root-mean-square error in a change, were: density 1% low and 5% (45 cases); Young's modulus 18% low and 21% (29 cases); index 1% high and 3% (34 cases); dielectric constant κ 3% low and 37% (76 cases); Tauc gap 13% low and 23% (31 cases, and 1 with no value). Over amorphous materials of all sorts, they were 1% high and 2% for 50 bond lengths, and 1% high and 13% for 53 coordination numbers. No formation energy or thermal conductivity was compared.", "properties": {"density": {"bar": "met", "least_change_taken_as_resolved": "12%"}, "Young's modulus": {"bar": "missed, with an error in a change of 21% (23% among films), against a bar of 11% and 64% for predicting no change", "least_change_taken_as_resolved": "26%"}, "refractive index": {"bar": "missed, with an error in a change of 4.1% among films, against a bar of 3.5% and 19% for predicting no change", "least_change_taken_as_resolved": "7%"}, "dielectric constant κ": {"bar": "missed, with an error in a change of 37% (45% among films), against a bar of 15% and 90% for predicting no change", "least_change_taken_as_resolved": "57%"}, "Tauc gap": {"bar": "missed, with an error in a change of 23%, against a bar of 9% and 39% for predicting no change", "least_change_taken_as_resolved": "26%"}, "mean bond length": {"bar": "missed, with an error in a change of 2.7% among films, against a bar of 2% and 22% for predicting no change", "least_change_taken_as_resolved": "4%"}, "mean coordination number": {"bar": "missed, with an error in a change of 13% (15% among films), against a bar of 10% and 69% for predicting no change", "least_change_taken_as_resolved": "17%"}}}, "atoms_in_the_cell": {"Hf": 13, "O": 71, "Ta": 18}, "density_g_per_cm3": 8.558, "youngs_modulus_gpa": 112.352, "mean_coordination": 6.065, "mean_bond_length_angstrom": 2.029, "formation_energy_ev_per_atom": -3.302, "bulk_modulus_gpa": 102.483, "shear_modulus_gpa": 42.645, "failures": [], "structure_from_the_learned_potential": {"cubic_cell_side_angstrom": 10.979, "positions_angstrom": {"Hf": [[0.322, 4.982, 3.712], [10.777, 6.339, 0.598], [2.33, 7.16, 8.949], [5.17, 8.107, 0.012], [5.227, 1.929, 7.983], [1.504, 10.002, 5.028], [6.601, 2.754, 5.092], [6.299, 7.837, 3.364], [5.11, 10.844, 4.757], [2.244, 10.247, 9.781], [0.12, 5.176, 7.151], [10.145, 8.616, 3.031], [7.876, 7.35, 9.029]], "O": [[3.845, 5.455, 6.112], [6.761, 6.265, 2.256], [4.645, 6.97, 4.078], [1.701, 6.475, 10.819], [6.353, 9.964, 3.367], [0.671, 7.188, 7.493], [6.637, 3.668, 3.322], [4.419, 6.294, 0.682], [1.815, 5.183, 8.373], [3.408, 8.433, 10.249], [0.762, 3.118, 7.472], [0.297, 3.037, 4.043], [9.122, 4.918, 1.102], [0.973, 8.684, 9.471], [3.979, 4.076, 2.173], [6.853, 1.163, 1.557], [5.426, 9.102, 5.964], [7.36, 2.281, 7.283], [6.024, 8.501, 8.965], [6.494, 1.831, 9.726], [0.922, 2.396, 10.542], [0.358, 10.803, 10.488], [10.47, 6.646, 2.779], [3.233, 9.063, 7.933], [8.637, 2.413, 4.645], [6.786, 10.774, 8.05], [2.698, 10.368, 0.8], [10.832, 0.485, 4.983], [9.26, 10.828, 2.966], [8.74, 9.607, 6.283], [3.38, 10.167, 3.888], [2.309, 5.435, 3.32], [10.842, 4.763, 10.096], [10.798, 8.468, 1.073], [1.02, 9.644, 3.086], [4.447, 0.053, 9.439], [9.165, 4.29, 7.574], [6.777, 4.709, 5.786], [1.234, 5.456, 5.503], [9.274, 9.083, 8.665], [9.742, 5.237, 5.194], [5.984, 3.953, 8.608], [4.691, 8.609, 1.968], [9.518, 7.271, 10.295], [9.026, 2.722, 10.127], [9.209, 6.872, 7.308], [6.925, 7.102, 10.834], [2.824, 4.242, 10.791], [4.243, 6.241, 8.544], [9.788, 1.012, 7.463], [2.359, 8.125, 5.28], [7.651, 7.287, 4.781], [5.127, 1.724, 3.855], [1.735, 0.817, 8.525], [10.657, 8.472, 5.051], [0.671, 4.596, 1.593], [5.02, 3.139, 6.401], [2.338, 7.447, 2.031], [4.63, 0.387, 6.753], [8.753, 10.215, 0.303], [6.763, 6.444, 7.455], [10.005, 2.209, 1.856], [7.86, 5.234, 9.674], [6.207, 9.915, 0.43], [4.408, 1.635, 0.915], [6.968, 0.657, 5.38], [3.539, 2.736, 8.693], [0.606, 10.004, 6.992], [6.317, 3.832, 0.707], [8.173, 8.55, 2.393], [2.121, 0.791, 5.815]], "Ta": [[8.161, 5.962, 5.916], [1.989, 3.487, 9.335], [5.617, 0.695, 10.882], [7.34, 5.365, 0.73], [0.74, 1.218, 7.034], [10.233, 9.353, 10.42], [10.459, 3.291, 0.335], [5.017, 9.617, 7.705], [10.017, 1.674, 3.737], [2.843, 9.218, 2.22], [5.36, 2.885, 2.195], [2.874, 5.535, 1.289], [7.725, 10.446, 1.907], [8.117, 0.28, 6.873], [5.257, 5.203, 7.375], [7.984, 3.502, 8.776], [3.009, 6.464, 4.809], [10.349, 8.608, 6.96]]}}, "structure_relaxed_by_dft": {"cubic_cell_side_angstrom": 10.921, "positions_angstrom": {"Hf": [[0.298, 4.923, 3.696], [10.734, 6.317, 0.598], [2.328, 7.116, 8.899], [5.142, 8.044, 0.002], [5.211, 1.905, 7.943], [1.507, 9.924, 5.007], [6.565, 2.758, 5.056], [6.254, 7.81, 3.393], [5.046, 10.816, 4.722], [2.231, 10.22, 9.71], [0.117, 5.165, 7.154], [10.075, 8.563, 3.031], [7.84, 7.307, 8.981]], "O": [[3.765, 5.417, 6.12], [6.737, 6.24, 2.283], [4.633, 6.874, 4.058], [1.696, 6.45, 10.76], [6.295, 9.929, 3.345], [0.688, 7.16, 7.471], [6.695, 3.612, 3.265], [4.424, 6.241, 0.661], [1.819, 5.149, 8.337], [3.376, 8.413, 10.211], [0.754, 3.122, 7.415], [0.341, 2.972, 4.048], [9.081, 4.902, 1.095], [0.962, 8.65, 9.425], [3.998, 4.068, 2.17], [6.79, 1.17, 1.551], [5.392, 9.028, 5.891], [7.314, 2.288, 7.226], [6.011, 8.462, 8.905], [6.48, 1.822, 9.677], [0.931, 2.357, 10.55], [0.365, 10.78, 10.425], [10.422, 6.606, 2.767], [3.197, 9.024, 7.884], [8.622, 2.378, 4.722], [6.726, 10.755, 7.985], [2.694, 10.352, 0.784], [10.779, 0.455, 5.0], [9.215, 10.755, 2.972], [8.694, 9.568, 6.237], [3.355, 10.084, 3.846], [2.285, 5.325, 3.308], [10.801, 4.701, 10.005], [10.725, 8.435, 1.077], [1.005, 9.575, 3.067], [4.407, 0.066, 9.354], [9.093, 4.281, 7.515], [6.678, 4.728, 5.697], [1.183, 5.457, 5.474], [9.198, 9.054, 8.611], [9.656, 5.162, 5.116], [5.963, 3.929, 8.572], [4.663, 8.541, 1.96], [9.505, 7.236, 10.214], [8.979, 2.673, 10.083], [9.191, 6.826, 7.274], [6.932, 7.098, 10.797], [2.791, 4.2, 10.74], [4.246, 6.231, 8.53], [9.744, 1.033, 7.431], [2.36, 8.07, 5.266], [7.666, 7.29, 4.766], [5.07, 1.746, 3.839], [1.746, 0.902, 8.49], [10.614, 8.442, 5.04], [0.661, 4.554, 1.574], [4.983, 3.13, 6.368], [2.322, 7.358, 2.059], [4.585, 0.376, 6.699], [8.695, 10.194, 0.283], [6.738, 6.397, 7.418], [9.888, 2.214, 1.884], [7.83, 5.215, 9.633], [6.156, 9.856, 0.438], [4.357, 1.656, 0.884], [6.901, 0.662, 5.328], [3.558, 2.77, 8.642], [0.636, 9.966, 6.994], [6.275, 3.81, 0.663], [8.111, 8.506, 2.356], [2.142, 0.786, 5.755]], "Ta": [[8.12, 5.918, 5.881], [1.956, 3.426, 9.277], [5.566, 0.686, 10.813], [7.295, 5.353, 0.745], [0.744, 1.225, 6.962], [10.184, 9.321, 10.36], [10.401, 3.265, 0.354], [4.991, 9.553, 7.638], [9.966, 1.646, 3.745], [2.822, 9.154, 2.179], [5.367, 2.853, 2.157], [2.87, 5.471, 1.291], [7.673, 10.387, 1.892], [8.077, 0.311, 6.806], [5.22, 5.157, 7.334], [7.937, 3.477, 8.749], [2.973, 6.397, 4.773], [10.298, 8.577, 6.946]]}}, "run_times": ["melt and quench on the learned potential PET-MAD-S 1.6 (with VASP's single points, to correct its pressure), 3 runs (102 atoms): 6,448 to 11,644 s each on 4 vCPUs (AMD EPYC).", "r²SCAN+rVV10 relaxation in VASP, 6 runs (98 to 102 atoms): 469 to 3,052 s each on 16 vCPUs (AMD EPYC, Intel Xeon).", "r²SCAN response to a field in VASP, 4 runs (98 to 102 atoms): 1,557 to 2,484 s each on 16 vCPUs (AMD EPYC, Intel Xeon).", "r²SCAN response to a field in VASP (again, by damped steps, as the Born charges had missed their sum rule) (102 atoms): 4,339 s on 16 vCPUs (AMD EPYC).", "r²SCAN+rVV10 force constants in VASP, 4 runs (98 to 102 atoms): 598 to 885 s each on 16 vCPUs (AMD EPYC, Intel Xeon).", "r²SCAN+rVV10 elastic constants in VASP, 6 runs (98 to 102 atoms): 880 to 1,564 s each on 16 vCPUs (AMD EPYC).", "HSE06 levels in VASP, 4 runs (98 to 102 atoms): 168 to 384 s each on 16 vCPUs (AMD EPYC, Intel Xeon).", "r²SCAN optical spectrum in VASP, 4 runs (98 to 102 atoms): 570 to 826 s each on 16 vCPUs (AMD EPYC, Intel Xeon).", "melt and quench on the learned potential PET-MAD-S 1.6, 3 runs (98 to 102 atoms): 4,179 to 4,637 s each on 4 vCPUs (Intel Xeon)."]}